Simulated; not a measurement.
{"formula": "Cs2Fe2Br7", "space_group": "Cm", "property": "electric field gradients and quadrupole couplings", "method": {"name": "r²SCAN+U+rVV10 (U = 2.5 eV on Fe)", "program": "dft", "known_error": "In our tests on 74 crystals, none a known magnet or with a U, 83 quadrupole couplings lay typically 10% from the measured ones, but small ones can be far off, and in four salts with nearly degenerate d orbitals Fe's Mössbauer splittings were mostly 1.6 to 3 times too large."}, "notes": ["The gradients are for atoms at rest. Vzz is the tensor's principal value of largest size. A coupling is the size of eQVzz/h, for the isotope's tabulated quadrupole moment Q (Stone, IAEA, INDC(NDS)-0833, 2021). A site's number counts its element's sites in the structure's order.", "The gradients are those of the magnetic state, whose order, uneven filling of the orbitals or slight distortion can give a site a gradient or an asymmetry that the structure's symmetry forbids. Where it makes a site's atoms differ, the largest is given. An NQR line leaves out the hyperfine field of that order, which would split it.", "The remaining notes are on the crystal's structure and ground state.", "In our tests on five chlorides and bromides, the gap in r²SCAN with a U was up to 1.5 eV too narrow.", "r²SCAN+U+rVV10 can choose the wrong magnetic order, or give one to a crystal that really has none.", "With a U, an order of the d orbitals can distort a crystal far more than it really does."], "caution": "The crystal's structure or ground state is in some doubt; see the notes after the results.", "values": {"sites": {"Cs": {"Vzz_1e21_V_per_m2": -4.32, "asymmetry": 0.46, "isotope": "133Cs", "quadrupole_coupling_size_MHz": 0.358, "highest_NQR_line_MHz": 0.075}, "Fe1": {"Vzz_1e21_V_per_m2": -7.03, "asymmetry": 0.25}, "Fe2": {"Vzz_1e21_V_per_m2": 0.91, "asymmetry": 0.18}, "Br1": {"Vzz_1e21_V_per_m2": 17.9, "asymmetry": 0.17, "Vzz_axis": "towards a neighbouring Fe", "isotope": "79Br", "quadrupole_coupling_size_MHz": 134, "highest_NQR_line_MHz": 67.2}, "Br2": {"Vzz_1e21_V_per_m2": 28.2, "asymmetry": 0.2, "Vzz_axis": "towards a neighbouring Fe", "isotope": "79Br", "quadrupole_coupling_size_MHz": 211, "highest_NQR_line_MHz": 106}, "Br3": {"Vzz_1e21_V_per_m2": 21.1, "asymmetry": 0.15, "Vzz_axis": "towards a neighbouring Fe", "isotope": "79Br", "quadrupole_coupling_size_MHz": 157, "highest_NQR_line_MHz": 78.9}, "Br4": {"Vzz_1e21_V_per_m2": 18.8, "asymmetry": 0.04, "Vzz_axis": "towards a neighbouring Fe", "isotope": "79Br", "quadrupole_coupling_size_MHz": 140, "highest_NQR_line_MHz": 70.2}, "Br5": {"Vzz_1e21_V_per_m2": 20.9, "asymmetry": 0.07, "Vzz_axis": "towards a neighbouring Fe", "isotope": "79Br", "quadrupole_coupling_size_MHz": 156, "highest_NQR_line_MHz": 78.2}}}, "structure": {"cell": {"a": 12.224, "b": 12.498, "c": 6.422, "beta": 121.52}, "sites": [["Cs", "4b", 0, 0.2047, 0], ["Fe", "2a", 0.2301, 0, 0.6066], ["Fe", "2a", 0.7212, 0, 0.3495], ["Br", "2a", 0.2575, 0, 0.2672], ["Br", "2a", 0.5019, 0, 0.0264], ["Br", "2a", 0.7342, 0, 0.7273], ["Br", "4b", 0.1802, 0.1735, 0.6887], ["Br", "4b", 0.3162, 0.342, 0.3176]], "relaxed_in": "r²SCAN+U+rVV10 (U = 2.5 eV on Fe)", "starting_structure": "a calculated one from the Alexandria database"}, "ground_state": {"method": "r²SCAN+U+rVV10", "program": "dft", "energy_above_hull_meV_per_atom": 87, "magnetic_order": "ferromagnetic", "kind_of_order_is_decided_in_this_method": false}, "notes_on_the_results": {"notes": ["By Löwdin's projections, Br2's p orbital along the axis of Vzz holds 1.70 electrons, and the two across it 1.88 each on average; Br3's p orbital along the axis of Vzz holds 1.71 electrons, and the two across it 1.87 each on average; Br5's p orbital along the axis of Vzz holds 1.71 electrons, and the two across it 1.86 each on average. These counts move charge from anions to cations, so they compare only between sites with like neighbours, and to about 0.03 electron. In our tests an imbalance of under 0.2 electron followed the gradient poorly.", "The remaining notes are on the crystal's structure and ground state.", "The crystal's relaxation moved far from the starting structure.", "The crystal's relaxation began in space group C2/m with 11 atoms in the primitive cell, and didn't keep that symmetry.", "The magnetic order is undecided, since an order that lay near or below parallel spins in rougher runs has no final run on this structure.", "The electrons with a U may settle in several states, and this is the lowest that a search found in this cell."]}, "run_times": {"this_property": ["r²SCAN+U+rVV10 single point with electric field gradients (11 atoms, 96 k-points, spin-polarised): 62 s on 16 vCPUs (Intel Xeon).", "r²SCAN+U+rVV10 single point (11 atoms, 96 k-points, spin-polarised): 63 s on 16 vCPUs (Intel Xeon).", "Together these used 33 vCPU-minutes."]}}